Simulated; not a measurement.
{"material": "amorphous Sb₃₄Ge₁₈Se₂₅Te₂₃", "nominal_atomic_percent": {"Ge": 18.0, "Sb": 34.0, "Se": 25.0, "Te": 23.0}, "how_its_cells_were_made": "A learned potential (a NEP) cooled 6 melts of about 100 atoms (starting temperature 1200 K) at 0.7 to 2.1 K/ps, under 0.3 GPa, and another, PET-MAD, annealed them. VASP, in r²SCAN+rVV10 without spin, then relaxed each glass's atoms and volume at 0 K. The melts were cooled under a load, which was chosen to bring six trial glasses near their measured densities. So fast a quench leaves more disorder than a real glass has, and the composition may really crystallise or unmix.", "cell": "Number 4 of 6. One cell's values scatter about the glass's.", "atoms_in_the_cell": {"Ge": 18, "Sb": 34, "Se": 25, "Te": 23}, "structure": {"method": "A learned potential's quench, last relaxed in r²SCAN+rVV10 by our DFT code.", "cubic_cell_side_angstrom": 14.61, "positions_angstrom": {"Ge": [[12.76, 7.8, 9.69], [14.42, 13.97, 7.69], [4.74, 10.7, 12.57], [7.65, 3.11, 8.82], [2.54, 13.47, 10.11], [7.44, 1.62, 6.3], [8.27, 11.3, 14.5], [6.66, 1.97, 11.59], [4.84, 11.51, 8.05], [13.53, 5.38, 3.57], [11.6, 1.59, 0.16], [11.72, 10.12, 3.92], [10.59, 5.48, 0.23], [9.77, 8.48, 2.1], [4.05, 12.67, 14.02], [1.2, 7.89, 7.32], [0.19, 1.22, 4.25], [5.63, 11.57, 10.39]], "Sb": [[10.6, 2.12, 3.84], [9.17, 12.39, 4.79], [12.06, 12.66, 14.03], [10.66, 8.68, 8.21], [9.28, 8.67, 10.8], [13.87, 14.51, 12.54], [11.77, 8.48, 13.47], [0.44, 12.11, 2.99], [5.72, 8.83, 1.25], [5.63, 1.9, 0.85], [8.59, 11.75, 8.07], [7.71, 6.32, 7.5], [3.51, 1.1, 2.69], [14.56, 10.24, 6.69], [3.64, 1.53, 13.28], [13.39, 3.64, 7.3], [1.49, 9.25, 14.61], [7.86, 8.53, 5.6], [5.71, 6.18, 11.43], [6.15, 12.51, 4.8], [4.01, 4.82, 9.46], [13.08, 3.88, 13.94], [0.46, 7.74, 3.62], [1.06, 3.76, 0.64], [1.53, 0.93, 0.57], [11.23, 2.43, 10.99], [1.51, 7.41, 10.77], [9.03, 14.49, 2.8], [4.91, 5.95, 6.95], [11.17, 6.5, 11.43], [7.36, 5.46, 2.95], [6.77, 8.08, 9.54], [3.05, 1.12, 6.65], [3.18, 3.9, 3.41]], "Se": [[1.49, 2.98, 5.56], [1.61, 13.79, 5.81], [13.7, 3.37, 11.51], [1.92, 6.57, 5.47], [12.86, 8.61, 5.57], [7.72, 10.25, 2.25], [4.82, 13.85, 10.66], [9.6, 7.17, 4.22], [12.06, 6.49, 1.93], [2.5, 11.56, 8.68], [6.8, 9.62, 13.33], [8.29, 6.78, 0.8], [3.33, 8.68, 12.55], [3.13, 8.08, 8.74], [5.22, 10.03, 6.32], [6.72, 0.56, 4.12], [5.62, 13.59, 7.13], [14.39, 6.31, 8.62], [11.15, 11.22, 8.15], [13.76, 3.13, 2.75], [5.21, 2.5, 9.45], [12.13, 5.05, 5.52], [8.44, 1.11, 10.06], [14.44, 9.4, 10.32], [8.92, 3.32, 5.38]], "Te": [[14.3, 7.19, 13.4], [12.8, 1.08, 6.19], [12.3, 14.51, 10.12], [1.46, 1.12, 9.15], [12.26, 14.51, 2.08], [5.15, 4.72, 1.13], [9.61, 3.13, 1.26], [5.29, 3.64, 5.33], [3.76, 10.98, 1.51], [9.45, 14.23, 6.94], [10.06, 14.57, 13.37], [10.92, 3.97, 8.64], [5.64, 7.54, 3.99], [6.56, 13.38, 14.45], [2.46, 7.17, 1.61], [1.95, 10.34, 4.64], [8.15, 12.08, 10.8], [13.51, 10.12, 1.66], [11.76, 10.82, 11.83], [7.9, 4.44, 11.43], [2.74, 4.14, 12.85], [12.94, 12.4, 4.84], [0.91, 12.39, 11.83]]}}, "density": {"method": "The volume that VASP's r²SCAN+rVV10 gave after the learned potential's quench.", "known_error": "It was about 4% under the measured density in 32 chalcogenide glasses and films.", "g_per_cm3": 5.51}, "thermal_conductivity": {"method": "Calculated by the harmonic theory of Allen and Feldman, in r²SCAN+rVV10 without spin, by our plane-wave PAW DFT code. That relaxed the cell's atoms again at its volume, to 0.003 eV/Å, and found its force constants by perturbation theory, at 300 eV and Γ. They were interpolated to 4×4×4 wavevectors, with the long-ranged forces of the Born charges. A mode's diffusivity sums its couplings to the others by the heat flux, and we gave that sum's delta function a Gaussian's standard deviation of 0.33 meV, which is four spacings of the lower half of the modes. The modes have Bose–Einstein statistics, and the structure is frozen at every temperature. Anharmonicity, the long free paths of sound waves, any electrons' heat and a film's interfaces are left out.", "known_error": "It usually reads low, and it failed its check on changes. For about 35 chalcogenide glasses and films at room temperature, it gave a median of about 0.75 of the measured value, and 0.6 to 1.15 for eight in ten. Most bulk selenides read about 0.7, as did Ge₂Sb₂Te₅, the best-measured film, while one laboratory's films and two Te-rich glasses mostly read high. It followed the changes among bulk Ge–Ga–Se glasses, but among like tellurides it did worse than assuming none. Other temperatures are unchecked, and many such glasses soften or crystallise below 600 K.", "at_300_k_w_per_m_k": 0.145, "along_x_y_and_z_at_300_k_w_per_m_k": [0.148, 0.133, 0.155], "by_temperature_w_per_m_k": {"100 K": 0.134, "150 K": 0.141, "200 K": 0.143, "250 K": 0.145, "300 K": 0.145, "400 K": 0.146, "500 K": 0.146, "600 K": 0.147}}, "dielectric_response": {"method": "Perturbation theory in r²SCAN+rVV10 by our DFT code, on one shifted k-point, with the ions' part from the harmonic modes at Γ. One soft mode can dominate that part in a cell.", "known_error": "These weren't checked against measurements, and defect levels in a quenched cell's gap can inflate them. In 99 chalcogenide cells the electronic constant was a median 6% above that of a method in VASP, and the static one 9%. In this cell, the program warned that the k-points may be too few for this response.", "electronic_dielectric_constant": 15.5, "static_dielectric_constant": 32.3, "mean_born_charges_e": {"Ge": 2.18, "Sb": 1.99, "Se": -2.5, "Te": -1.93}}, "notes_on_the_results": {"remarks": ["1 of the 6 melts showed Bragg peaks at first, and ended amorphous only when cooled again, faster."]}, "run_times": ["r²SCAN+rVV10 relaxation, perturbation theory with a field and Allen–Feldman sums in our DFT code (100 atoms): 1,155 s on 16 vCPUs (AMD EPYC)."]}